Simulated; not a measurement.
{"formula": "SrCa3Ge2", "space_group": "Pmc2_1", "property": "point defect", "of": {"defect": "As on Ge's site", "site": ["Ge", "2b", 0.5, 0.1489, 0.2795]}, "method": {"name": "HSE06 supercell at one k-point, with the atoms held where r²SCAN left them after a search in PBEsol, and corrected for its size", "program": "VASP 6.6.1, with our DFT code for the band gap and the permittivities, and pydefect 0.10.1 for the correction"}, "notes": ["Charges from +1 to −1 were calculated, in a supercell of 48 atoms whose images lie 12.0 Å apart. There, at one mean-value k-point, away from Γ, VASP relaxed eleven defect structures with PBEsol, and then, with r²SCAN, the best at each charge that the defect held. A relaxation stops, often at its first step in the second functional, once it is predicted to gain under 4 meV more in the first or 8 meV in the second, and that gain is counted. One that runs out of steps may have up to 50 meV left. The size correction (after Kumagai and Oba) uses a static permittivity of 23 to 26 by axis. Of two sites it is on the one that is lowest at a charge of +1, by 0.05 eV in PBEsol. Its other charges were started only there, and on another site its levels may differ.", "Only the nearest neighbours are listed, so longer bonds may be left out.", "A shallow level's depth isn't the hybrid's own, since the model takes its mass and permittivity from the study in r²SCAN."], "caution": "Some of these results are doubtful; see the notes after them.", "structure": {"cell": {"a": 4.894, "b": 9.051, "c": 7.909}, "sites": [["Sr", "2a", 0, 0.071, 0], ["Ca", "2a", 0, 0.33, 0.3693], ["Ca", "2b", 0.5, 0.1798, 0.6684], ["Ca", "2b", 0.5, 0.4262, 0.0429], ["Ge", "2a", 0, 0.3563, 0.7557], ["Ge", "2b", 0.5, 0.1489, 0.2795]], "relaxed_in": "r²SCAN", "starting_structure": "a calculated one from the Alexandria database"}, "values": {"host_band_gap_eV": 0.82, "stable_charges": [1, 0], "transition_levels": [{"charges": "+1/0", "above_valence_band_eV": 0.82, "below_conduction_band_eV": 0.0, "kind": "shallow donor"}]}, "ground_state": {"method": "r²SCAN", "program": "our DFT code", "energy_above_hull_meV_per_atom": 6, "magnetic_order": "none"}, "notes_on_the_results": {"notes": ["VASP then ran HSE06 on two of the defect's structures and on the perfect cell, with the atoms held. Those are the states that were stable in r²SCAN or might become so, and the hybrid hasn't tested any other charge. The valence-band top is the perfect cell's highest level, moved by r²SCAN's step from its k-point to the true top, and the gap of 0.8 eV is HSE06's by our DFT code.", "As the Fermi level rises through the gap, the defect's charge goes from +1 to 0. (+1/0) is shallow: no deeper state of its electron was found, and a hydrogen-like model with a calculated band mass of 0.28 free-electron masses binds it by under 0.01 eV. No negative state was found to be stable in the gap.", "Counting from the valence-band top, the study from r²SCAN's energies, in the same gap, has (+1/0) shallow, under 0.01 eV from the conduction-band bottom by a hydrogen-like model.", "At a charge of +1, it has 5 Ca at 3.04 to 3.18 Å and 4 Sr at 3.40 to 3.66 Å, where Ge had 5 Ca at 3.03 to 3.13 Å and 4 Sr at 3.37 to 3.60 Å.", "In HSE06 some of the charge is in a band at a charge of 0, so that state is left out.", "At a charge of −1 the extra electrons spread widely from each of the search's usual starting structures that settled in PBEsol, whose conduction band lies too low. So four distorted starting structures were relaxed again at a k-point where that band lies 0.18 eV higher. None gave a settled structure with those electrons localised in the gap. A DX centre isn't ruled out.", "These further numbers aren't settled. A state at a charge of 0 isn't counted, since some of the charge is in a band. If it is counted, then by HSE06's own states, at +1 and 0, (+1/0) lies 0.29 eV inside the conduction band. The energy of so spread an electron depends on the cell. At its one k-point, the perfect crystal's lowest empty level lies 0.51 eV above the conduction-band bottom, and the electron gains up to 0.09 eV by exchange with itself.", "The remaining notes are on the crystal's structure and ground state.", "At its size, the gap in r²SCAN is typically 20 to 40% too narrow, by our tests, and can be under half the real one."], "on_the_method": {"known_error": "Twenty donors' levels were 0.13 eV from measured ones on average, but the eight deeper than 0.1 eV were 0.3 off and the worst 1.2."}}, "run_times": {"this_property": ["Our DFT code, r²SCAN single point (12 atoms, 45 k-points): 31 s on 4 vCPUs (Intel Xeon).", "Our DFT code, HSE06 single point with band energies (12 atoms, 54 k-points, bands at 2 k-points): 3.1 min on 16 vCPUs (AMD EPYC).", "Our DFT code, r²SCAN single point with band energies (12 atoms, 72 k-points, bands at 4 k-points): 28 s on 4 vCPUs (Intel Xeon).", "Our DFT code, r²SCAN DFPT Γ-point phonons, permittivity and Born charges with their ground state (12 atoms, 108 k-points, further k-points of its own for the field's response): 2.1 min on 16 vCPUs (AMD EPYC).", "pydefect, finite-size charge corrections, 11 runs: 2 to 3 s each on 4 vCPUs (AMD EPYC), summing to 28 s.", "Its runs, timed or not, include those on the perfect crystal, and the semilocal search for the defect's structures."]}}